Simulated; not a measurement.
{"formula": "SrPuV2O8", "space_group": "I-4m2", "property": "relaxed structure and formation energy", "method": {"name": "r²SCAN", "program": "dft", "known_error": "On compounds of Pa to Cm in our tests, with or without rVV10, it missed over 50 measured formation enthalpies by 0.07 to 0.08 eV per atom and 147 volumes by 2.2% on average."}, "notes": ["A learned potential took the relaxation's first steps, and DFT finished it. No distortion of lower symmetry was looked for, except any that an order of spins or orbitals brings, so the crystal may be unstable against one.", "The values with spin–orbit coupling rest on a further run, with no atom moved and the spins started along c. All the others leave it out. With Pa to Cm we haven't tested the coupling's effect on the formation energy against measurement, and it can differ much between functionals and between programs.", "The hull is built from a list of measured and predicted phases of these elements, in the same method. Most of those were relaxed by a learned potential and then loosely by DFT, which in a few left the potential's cell as it was.", "In our tests the cohesive energies of 22 transition metals missed by 0.4 eV per atom on average, and a compound carries its elements' errors in proportion.", "In our tests the cohesive energies of Th to Cm missed by up to 1 eV per atom.", "The density takes Pu's mass number as 244.", "A label such as V1 counts that element's sites, in the structure's order.", "Our list of phases has no other structure of this formula, so none was compared.", "A partly filled 5f shell has several states in r²SCAN, and a calculation can end in one that is up to 0.1 eV per atom above the lowest, with another gap and another ranking of the magnetic orders.", "The moments on plutonium are the spins alone, without the orbital moment, which opposes the spin and is usually as large or larger. The real moments on plutonium, and their order, may be quite different, or they may vanish.", "Plutonium has no stable isotope, so this crystal is radioactive.", "r²SCAN can choose the wrong magnetic order, or give one to a crystal that really has none."], "caution": "Some of these results are doubtful; see the notes after them.", "structure": {"cell": {"a": 7.333, "c": 6.376}, "sites": [["Sr", "2a", 0, 0, 0], ["Pu", "2c", 0, 0.5, 0.25], ["V", "2b", 0, 0, 0.5], ["V", "2d", 0, 0.5, 0.75], ["O", "8i", 0.1884, 0, 0.6597], ["O", "8i", 0.3283, 0, 0.0692]], "relaxed_in": "r²SCAN", "before_relaxation": {"source": "a calculated one from the Alexandria database", "space_group": "I-4m2", "cell": {"a": 7.414, "c": 6.449}, "sites": [["Sr", "2a", 0, 0, 0], ["Pu", "2c", 0, 0.5, 0.25], ["V", "2b", 0, 0, 0.5], ["V", "2d", 0, 0.5, 0.75], ["O", "8i", 0.1899, 0, 0.6615], ["O", "8i", 0.3281, 0, 0.0663]]}}, "values": {"formation_energy_eV_per_atom": -3.018, "energy_above_hull_meV_per_atom": 0, "cohesive_energy_eV_per_atom": 6.11, "band_gap_eV": 1.52, "gap_is_direct": false, "least_direct_gap_eV": 1.61, "density_g_per_cm3": 5.44, "volume_Å3_per_atom": 14.29, "magnetic_order": "ferromagnetic", "kind_of_order_is_decided_in_this_method": false, "net_moment_μB_per_formula_unit": 4.0, "formation_energy_with_spin_orbit_eV_per_atom": -3.03, "band_gap_with_spin_orbit_eV": 1.46, "dimensions_of_bonding": 3, "is_polar": false, "nearest_neighbours_Å": {"V–O": 1.71, "Pu–O": 2.36, "Sr–O": 2.45}, "neighbours": {"Sr": "8 O (4 at 2.45 and 4 at 2.57 Å)", "Pu": "8 O (4 at 2.36 and 4 at 2.39 Å) [distorted PuO₈ triangular dodecahedron]", "V1": "4 O at 1.72 Å [VO₄ tetrahedron]", "V2": "4 O at 1.71 Å [VO₄ tetrahedron, angles 95 to 117°]", "O1": "1 V at 1.72 Å, 1 Pu at 2.36 Å and 1 Sr at 2.57 Å", "O2": "1 V at 1.71 Å, 1 Pu at 2.39 Å and 1 Sr at 2.45 Å"}, "shortest_distances_of_other_pairs_Å": {"Sr–V": 3.19, "Pu–V": 3.19, "Sr–Pu": 4.0, "V–V": 4.0}, "lowest_mixture_of_other_formulas": [{"formula": "SrV2O6", "space_group": "Pnma", "share_of_atoms": 0.75, "formation_energy_eV_per_atom": -2.821, "structure_is_from": "the Materials Project"}, {"formula": "PuO2", "space_group": "Fm-3m", "share_of_atoms": 0.25, "formation_energy_eV_per_atom": -3.581, "structure_is_from": "the Materials Project"}], "energy_above_that_mixture_meV_per_atom": -8}, "notes_on_the_results": {"notes": ["Another state ties with parallel spins, which are shown by convention.", "Through its 8 O, Sr shares edges with 4 Pu and 2 V, and corners with 4 V. Through its 8 O, Pu shares edges with 4 Sr and 2 V, and corners with 4 V. Through its 4 O, V1 shares edges with 2 Sr, and corners with 4 Pu. Through its 4 O, V2 shares edges with 2 Pu, and corners with 4 Sr.", "The formation energy is relative to fcc Sr (ferromagnetic in r²SCAN, unlike the real metal; the moments lower that metal by about 8 meV per Sr atom), distorted δ-Pu (not its usual form, antiferromagnetic in r²SCAN, unlike the real metal), bcc V and O₂ molecules.", "The magnetic order is undecided, since the lowest states are too close to rank with confidence.", "The gap depends on the order: in r²SCAN and on the same k-points, another state, with opposed spins and no net moment, has a gap that is 0.10 eV wider.", "A distortion to a lower symmetry strains the crystal by up to 0.3% and shifts atoms by up to 0.05 Å, which is averaged out in the structure that is given. Before that averaging, Pu has 8 O at 2.30 to 2.41 Å.", "The band gap is indirect, from a point near k = (0.56, 0.11, 0) to Γ. Both edges of the gap belong to the majority spin. The least direct gap within one spin lies at a point near k = (0.42, 0, 0). r²SCAN puts the filled 5f levels of plutonium too high and the empty ones too low, so the real gap may be much wider than r²SCAN's, as it was by 1.5 to 2 eV in our tests of three dioxides. Here k is in the reciprocal axes of the conventional cell."]}, "run_times": {"relaxation_and_ground_state": ["The learned potential PET-OMat, first guess at the structure, which DFT may not use (12 atoms): 7 s on 4 vCPUs (AMD EPYC).", "r²SCAN single point, 17 runs (spin-polarised): from 21 s (12 atoms, 4×4×4 k-mesh, light settings) to 2.5 min (24 atoms, 48 k-points, light settings) on 4 vCPUs (Intel Xeon), summing to 13 min.", "r²SCAN single point, 9 runs (spin-polarised): from 17 s (48 atoms, 3×3×3 k-mesh, light settings) to 2.2 min (24 atoms, 108 k-points) on 16 vCPUs (Intel Xeon), summing to 8.5 min.", "r²SCAN relaxation, 3 runs (spin-polarised): from 72 s (12 atoms, 4×4×4 k-mesh, 12 steps) to 3.0 min (24 atoms, 30 k-points, 8 steps) on 16 vCPUs (Intel Xeon), summing to 5.8 min.", "r²SCAN single point with band energies, 3 runs (12 atoms, 6×6×6 k-mesh, spin-polarised): from 42 s (bands at 15 k-points) to 60 s (bands at 109 k-points) on 16 vCPUs (Intel Xeon), summing to 2.6 min.", "r²SCAN single point with band energies (12 atoms, 32 k-points, bands at 19 k-points, spin-polarised): 69 s on 4 vCPUs (Intel Xeon).", "r²SCAN+SOC single point with band energies (12 atoms, 32 k-points, bands at 19 k-points): 53 s on 16 vCPUs (Intel Xeon).", "Together these used 5.7 vCPU-hours."]}}